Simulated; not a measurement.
{"formula": "CdIn4As4Se", "space_group": "R3m", "property": "point defect", "of": {"defect": "Se vacancy"}, "method": {"name": "HSE06 supercell at one k-point, with the atoms held where r²SCAN+rVV10 left them after a search in PBEsol, and corrected for its size", "program": "VASP 6.6.1, with our DFT code for the band gap and the permittivities, and pydefect 0.10.1 for the correction", "known_error": "Seven anion vacancies' levels were 0.5 eV from measured ones on average."}, "caution": "Some of these results are doubtful; see the notes after them.", "structure": {"cell": {"a": 4.299, "c": 52.852}, "sites": [["Cd", "3a", 0, 0, 0], ["In", "3a", 0, 0, 0.1983], ["In", "3a", 0, 0, 0.3986], ["In", "3a", 0, 0, 0.5978], ["In", "3a", 0, 0, 0.7984], ["As", "3a", 0, 0, 0.049], ["As", "3a", 0, 0, 0.2484], ["As", "3a", 0, 0, 0.4488], ["As", "3a", 0, 0, 0.8486], ["Se", "3a", 0, 0, 0.6474]], "relaxed_in": "r²SCAN+rVV10", "starting_structure": "a calculated one, made by putting other elements into a structure from the Materials Project or the Crystallography Open Database and relaxing it with the learned potential PET-OMat"}, "values": {"host_band_gap_eV": 0.43}, "ground_state": {"method": "r²SCAN+rVV10", "program": "our DFT code", "energy_above_hull_meV_per_atom": 8, "magnetic_order": "none"}, "notes_on_the_results": {"notes": ["Charges from +2 to −2 were calculated, in a supercell of 70 atoms whose images lie 11.4 Å apart. There, at one mean-value k-point, away from Γ, VASP relaxed 13 defect structures with PBEsol, and then, with r²SCAN+rVV10, the best at each charge that the defect held. A relaxation stops, often at its first step in the second functional, once it is predicted to gain under 4 meV more in the first or 8 meV in the second, and that gain is counted. One that runs out of steps may have up to 50 meV left. The size correction (after Kumagai and Oba) uses a static permittivity of 12.9 to 13.0 by axis, from our DFT code's perturbation theory with r²SCAN. That functional gives this crystal a direct gap of only 0.16 eV, so the permittivity is a rough one, from a coarse k-mesh that avoids the points of high symmetry.", "VASP then ran HSE06 on three of the defect's structures and on the perfect cell, with the atoms held. Those are the states that were stable in r²SCAN or might become so, and the hybrid hasn't tested any other charge. The valence-band top is the perfect cell's highest level, moved by r²SCAN's step from its k-point to the true top, and the gap of 0.4 eV is HSE06's by our DFT code.", "As the Fermi level rises through the gap, the defect's charge seems to go from +2 to 0. (+2/0) isn't settled: at a charge of +1, not every starting structure settled in the search for a distortion that traps its electron. Whatever that state's energy, the charges +2 and 0 cross 0.33 eV above the valence-band top and 0.10 eV below the conduction-band bottom. The charge of 0 may not be stable at all, since the state at a charge of +1 may lie lower. No negative state was found to be stable in the gap.", "Counting from the valence-band top, the study from r²SCAN+rVV10's energies, in the same gap, has (+2/0) at 0.07 eV.", "At a charge of +2, its nearest In (at first 2.62 Å away) moves about 0.5 Å outwards, and its 3 nearest Cd (at first 2.68 Å away) move about 0.6 Å outwards. At a charge of 0, its nearest In (at first 2.62 Å away) moves about 0.7 Å inwards, and its 3 nearest Cd (at first 2.68 Å away) move by up to 0.5 Å outwards and 0.6 Å inwards.", "Not every starting structure settled in the search for a distortion that traps an electron at a charge of +2, so a lower state at a charge of +1 may have been missed.", "These further numbers aren't settled. By HSE06's own states, at +2, +1 and 0, (+2/+1) lies 0.08 eV inside the conduction band.", "The remaining notes are on the crystal's structure and ground state.", "In r²SCAN+rVV10, a gap as narrow as this crystal's is often half the real one, or less."]}, "run_times": {"this_property": ["Our DFT code, r²SCAN single point, 2 runs (10 atoms): 9 s (49 k-points) and 22 s (169 k-points) on 4 vCPUs (AMD EPYC).", "Our DFT code, r²SCAN single point with band energies, 3 runs (10 atoms, 100 k-points): from 14 s (bands at 8 k-points) to 24 s (bands at 55 k-points) on 4 vCPUs (AMD EPYC), summing to 55 s.", "Our DFT code, HSE06 single point (10 atoms, 64 k-points): 96 s on 16 vCPUs (Intel Xeon).", "Our DFT code, HSE06 single point with band energies (10 atoms, 64 k-points, bands at 3 k-points): 1.9 min on 16 vCPUs (Intel Xeon 6975P-C).", "Our DFT code, r²SCAN single point with band energies (10 atoms, 100 k-points, bands at 4 k-points): 31 s on 4 vCPUs (Intel Xeon Platinum 8124M).", "Our DFT code, r²SCAN DFPT permittivity and Born charges with their ground state (10 atoms, 25 k-points): 6.9 min on 4 vCPUs (AMD EPYC).", "Our DFT code, r²SCAN DFPT Γ-point phonons with their ground state (10 atoms, 25 k-points): 43 min on 4 vCPUs (Intel Xeon Platinum 8488C).", "pydefect, finite-size charge corrections, 19 runs: 2 to 4 s each on 4 vCPUs, summing to 47 s.", "Its runs, timed or not, include those on the perfect crystal, and the semilocal search for the defect's structures."]}}